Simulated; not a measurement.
{"formula": "ZnPtRh2O6", "space_group": "Cmmm", "property": "magnetic moments under pressure", "method": {"name": "r²SCAN, from cells of slightly less and more volume with the shape and atoms relaxed, at 0 K", "program": "dft", "known_error": "In our tests of r²SCAN on three strongly magnetic metals, the net moment's fall with pressure was within 12% of the measured one in two of them, but three times too small in YFe₂, and in 29 crystals whose d ln m/d ln V was 1 or more, another meta-GGA found no magnetic order in half, and typically differed by a factor of two in the rest."}, "notes": ["The values leave out spin–orbit coupling.", "The remaining notes are on the crystal's structure and ground state.", "Without a U, r²SCAN can turn an insulating oxide or halide with moments into a metal.", "The magnetic orders were compared without spin–orbit coupling, which is strong on Rh, and can change which is lowest.", "r²SCAN can give a metal moments that are too large, or that the real one lacks, and can choose the wrong order."], "caution": "Some of these results are doubtful; see the notes after them.", "values": {"log_moment_slope_with_log_volume": 0.91, "hydrostatic_bulk_modulus_GPa": 210}, "structure": {"cell": {"a": 7.153, "b": 9.978, "c": 3.093}, "sites": [["Zn", "2a", 0, 0, 0], ["Pt", "2b", 0.5, 0, 0], ["Rh", "4f", 0.25, 0.25, 0.5], ["O", "4j", 0, 0.1482, 0.5], ["O", "8p", 0.1954, 0.3668, 0]], "relaxed_in": "r²SCAN", "starting_structure": "a calculated one, made by putting other elements into a structure from the Materials Project or the Crystallography Open Database and relaxing it with the learned potential PET-OMat"}, "ground_state": {"method": "r²SCAN", "program": "dft", "energy_above_hull_meV_per_atom": 47, "magnetic_order": "ferromagnetic", "kind_of_order_is_decided_in_this_method": false}, "notes_on_the_results": {"notes": ["With 2% less and more volume (steps of 0.02 in ln V), and the shape and atoms relaxed, in the same magnetic order, the pressure changes by +4.39 and −4.02 GPa, which is a bulk modulus of 210 GPa. Each 1% of volume changes a by 0.42%, b by 0.21% and c by 0.37%.", "The integral of the spin density's size, which is 0.17 μB per atom, changes by −2.16% when squeezed and by +1.48% when stretched, so d ln m/d ln V is 0.91. The net moment changes by −0.014 and +0.005 μB per formula unit.", "Its elastic constants didn't settle whether the structure is mechanically stable, and these results are for it with its symmetry kept.", "The remaining notes are on the crystal's structure and ground state.", "The magnetic order is undecided, since the lowest states are too close to rank with confidence."]}, "run_times": {"this_property": ["r²SCAN relaxation in a fixed cell, 6 runs (10 atoms, 784 k-points, spin-polarised): from 19 s (2 steps) to 50 s (4 steps) on 16 vCPUs (AMD EPYC), summing to 3.2 min."]}}